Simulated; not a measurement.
{"formula": "Sr3P4", "space_group": "Fdd2", "property": "point defect", "of": {"defect": "Si on P's site", "site": ["P", "16b", 0.0808, 0.4988, 1.002]}, "method": {"name": "HSE06 supercell at one k-point, with the atoms held where r²SCAN+rVV10 left them after a search in PBEsol, and corrected for its size", "program": "VASP 6.6.1, with our DFT code for the band gap and the permittivities, and pydefect 0.10.1 for the correction", "known_error": "Only two deep acceptors' levels were checked, which were 0.06 and 0.13 eV deeper than measured."}, "notes": ["Only the nearest neighbours are listed, so longer bonds may be left out."], "caution": "The crystal's structure or ground state is in some doubt; see the notes after the results.", "values": {"host_band_gap_eV": 1.5, "stable_charges": [1, 0, -1], "transition_levels": [{"charges": "+1/0", "above_valence_band_eV": 0.4, "below_conduction_band_eV": 1.09}, {"charges": "0/-1", "above_valence_band_eV": 0.84, "below_conduction_band_eV": 0.65}]}, "structure": {"cell": {"a": 14.26, "b": 17.33, "c": 5.833}, "sites": [["Sr", "8a", 0, 0, 0], ["Sr", "16b", 0.0022, 0.1684, 0.5048], ["P", "16b", 0.0808, 0.4988, 1.002], ["P", "16b", 0.0915, 0.1726, 0.9948]], "relaxed_in": "r²SCAN+rVV10", "starting_structure": "a measured one from the Crystallography Open Database"}, "ground_state": {"method": "r²SCAN+rVV10", "program": "our DFT code", "energy_above_hull_meV_per_atom": 0, "magnetic_order": "none"}, "notes_on_the_results": {"notes": ["Charges from +1 to −1 were calculated, in a supercell of 56 atoms whose images lie 11.7 Å apart. There, at one mean-value k-point, away from Γ, VASP relaxed eight defect structures with PBEsol, and then, with r²SCAN+rVV10, the best at each charge that the defect held. A relaxation stops, often at its first step in the second functional, once it is predicted to gain under 4 meV more in the first or 8 meV in the second, and that gain is counted. One that runs out of steps may have up to 50 meV left. The size correction (after Kumagai and Oba) uses a static permittivity of 12.3 to 16.3 by axis. Of two sites it is on the one that is lowest at a charge of −1, by 0.79 eV in PBEsol. Its other charges were started only there, and on another site its levels may differ.", "VASP then ran HSE06 on four of the defect's structures and on the perfect cell, with the atoms held. Those are the states that were stable in r²SCAN or might become so, and the hybrid hasn't tested any other charge. The valence-band top is the perfect cell's highest level, moved by r²SCAN's step from its k-point to the true top, and the gap of 1.5 eV is HSE06's by our DFT code.", "As the Fermi level rises through the gap, the defect's charge goes from +1 to 0, then −1. (+1/0) lies 0.40 eV above the valence-band top and 1.09 eV below the conduction-band bottom. (0/−1) lies 0.84 eV above the valence-band top and 0.65 eV below the conduction-band bottom.", "Counting from the valence-band top, the study from r²SCAN+rVV10's energies, in the same gap, has (+1/0) at 0.40 eV; (0/−1) at 0.86 eV.", "At a charge of −1, it has 2 P at 2.31 Å, where P had 2 P at 2.23 to 2.30 Å. At a charge of 0, with one unpaired electron and 51% of the atoms' spin on one Si and one P, it has 2 P at 2.23 to 2.30 Å, where P had 2 P at 2.23 to 2.30 Å. At a charge of +1, it has 2 P at 2.16 to 2.24 Å, where P had 2 P at 2.23 to 2.30 Å, and lies 0.3 Å off the site.", "The remaining notes are on the crystal's structure and ground state.", "At its size, the gap in r²SCAN+rVV10 is typically 20 to 40% too narrow, by our tests, and can be under half the real one."]}, "run_times": {"this_property": ["Our DFT code, r²SCAN single point, 2 runs (14 atoms): 14 s (24 k-points) and 38 s (160 k-points) on 4 vCPUs (AMD EPYC).", "Our DFT code, r²SCAN single point with band energies (14 atoms, 24 k-points, bands at 45 k-points): 9 s on 16 vCPUs (AMD EPYC).", "Our DFT code, r²SCAN single point with band energies, 3 runs (14 atoms): from 17 s (24 k-points, bands at 15 k-points) to 23 s (24 k-points, bands at 26 k-points) on 4 vCPUs (AMD EPYC), summing to 60 s.", "Our DFT code, HSE06 single point with band energies (14 atoms, 75 k-points, bands at 4 k-points): 4.7 min on 16 vCPUs (AMD EPYC).", "Our DFT code, r²SCAN DFPT Γ-point phonons, permittivity and Born charges with their ground state (14 atoms, 81 k-points, further k-points of its own for the field's response): 76 s on 16 vCPUs (AMD EPYC).", "pydefect, finite-size charge corrections, 22 runs: 2 to 3 s each on 4 vCPUs (AMD EPYC), summing to 50 s.", "Its runs, timed or not, include those on the perfect crystal, and the semilocal search for the defect's structures."]}}